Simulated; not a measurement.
{"formula": "Cd2ZnS3", "space_group": "Imm2", "property": "effective masses", "method": {"name": "r²SCAN without spin–orbit coupling or phonons, as the bare bands' conductivity masses, averaged over each edge's carriers at 300 K", "program": "The DFT code and BoltzTraP2 26.3.1", "known_error": "In our tests against HSE06 with spin–orbit coupling, r²SCAN's mean masses were 8% off for the electrons of 12 semiconductors and 13% off for the holes of nine, which were mostly too light."}, "notes": ["A carrier's mass is the harmonic mean over directions.", "The distance to the next band is the least at one k-point, among the states within 0.1 eV of the edge.", "The remaining notes are on the crystal's structure and ground state.", "The gap in r²SCAN is typically 20 to 30% too narrow, by our tests."], "structure": {"cell": {"a": 4.013, "b": 12.117, "c": 5.743}, "sites": [["Cd", "4d", 0, 0.3367, 0], ["Zn", "2a", 0, 0, 0.0012], ["S", "2b", 0, 0.5, 0.7219], ["S", "4d", 0, 0.1578, 0.769]], "relaxed_in": "r²SCAN", "starting_structure": "a calculated one from the Alexandria database"}, "values": {"electron_mass_mₑ": 0.18, "electron_masses_by_direction_mₑ": {"along b": 0.17, "along a": 0.18, "along c": 0.18}, "electron_density_of_states_mass_mₑ": 0.17, "effective_density_of_conduction_states_at_300_K_per_cm3": 1.8e+18, "conduction_bottom_at": "Γ", "distance_to_the_next_conduction_band_eV": 2.58, "hole_mass_mₑ": 0.8, "hole_masses_by_direction_mₑ": {"along a": 0.5, "along c": 0.9, "along b": 1.6}, "hole_density_of_states_mass_mₑ": 1.2, "effective_density_of_valence_states_at_300_K_per_cm3": 3.4e+19, "valence_top_at": "Γ", "distance_to_the_next_valence_band_eV": 0.0}, "ground_state": {"method": "r²SCAN", "program": "dft", "energy_above_hull_meV_per_atom": 12, "magnetic_order": "none"}, "run_times": {"this_property": ["r²SCAN single point with band energies, 4 runs (6 atoms, 64 k-points): from 8 s (bands at 77 k-points) to 24 s (bands at 252 k-points) on 4 vCPUs (AMD EPYC), summing to 61 s.", "r²SCAN single point with band energies, 2 runs (6 atoms, 64 k-points, bands at 320 k-points): 10 to 16 s each on 16 vCPUs.", "BoltzTraP2, band interpolation and Boltzmann transport (6 atoms, 4 bands, 655 irreducible k-points): 27 s on 4 vCPUs (AMD EPYC).", "Together these used 13 vCPU-minutes."]}}